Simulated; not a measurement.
{"formula": "Y3Cu4Si2", "space_group": "P-62m", "property": "relaxed structure and formation energy", "method": {"name": "r²SCAN", "program": "dft", "known_error": "On alloys and other crystals with few anions or none in our tests, it missed measured formation enthalpies by 0.05 eV per atom and volumes by 1.5% on average. Its competing phases and elements may have used any of our builds. Put on one zero, their energies agreed within 0.13 meV per atom in nine of ten, but about one magnetic run in fifty ended in another state."}, "notes": ["A learned potential took the relaxation's first steps, and DFT finished it. No distortion of lower symmetry was looked for, except any that an order of spins or orbitals brings, so the crystal may be unstable against one.", "The hull is built from a list of measured and predicted phases of these elements, in the same method. Most of those were relaxed by a learned potential and then loosely by DFT, which in a few left the potential's cell as it was.", "In our tests the cohesive energies of 22 transition metals missed by 0.4 eV per atom on average, and a compound carries its elements' errors in proportion.", "The states at the Fermi level are averaged over about 0.1 eV.", "A label such as Cu1 counts that element's sites, in the structure's order.", "The formation energy is relative to hcp Y (ferromagnetic in r²SCAN, unlike the real metal; the moments lower that metal by about 40 meV per Y atom), fcc Cu and diamond Si."], "values": {"formation_energy_eV_per_atom": -0.491, "energy_above_hull_meV_per_atom": 81, "cohesive_energy_eV_per_atom": 4.63, "band_gap_eV": 0.0, "states_at_fermi_level_per_eV_per_atom": 0.48, "unenhanced_sommerfeld_coefficient_mJ_per_K2_per_mol_of_atoms": 1.13, "density_g_per_cm3": 5.95, "volume_Å3_per_atom": 17.9, "magnetic_order": "none", "dimensions_of_bonding": 3, "is_polar": false, "nearest_neighbours_Å": {"Cu–Cu": 2.61, "Cu–Si": 2.62, "Y–Cu": 2.75}, "neighbours": {"Y": "7 Cu (1 at 2.75, 2 at 3.13 and 4 at 3.15 Å), 4 Si at 2.89 Å and 4 Y at 3.53 Å", "Cu1": "6 Cu at 2.61 Å and 3 Y at 2.75 Å", "Cu2": "4 Cu (2 at 2.61 and 2 at 2.80 Å), 2 Si at 2.62 Å and 6 Y (2 at 3.13 and 4 at 3.15 Å)", "Si": "3 Cu at 2.62 Å and 6 Y at 2.89 Å"}, "shortest_distances_of_other_pairs_Å": {"Si–Si": 3.89}, "lowest_mixture_of_other_formulas": [{"formula": "YCuSi", "space_group": "P6_3/mmc", "share_of_atoms": 0.667, "formation_energy_eV_per_atom": -0.736, "structure_is_from": "the Materials Project"}, {"formula": "YCu2", "space_group": "Imma", "share_of_atoms": 0.333, "formation_energy_eV_per_atom": -0.244, "structure_is_from": "the Materials Project"}], "energy_above_that_mixture_meV_per_atom": 81}, "structure": {"cell": {"a": 6.734, "c": 4.103}, "sites": [["Y", "3f", 0.408, 0, 0], ["Cu", "1a", 0, 0, 0], ["Cu", "3g", 0.7598, 0, 0.5], ["Si", "2d", "1/3", "2/3", 0.5]], "relaxed_in": "r²SCAN", "before_relaxation": {"source": "a calculated one from the Alexandria database", "space_group": "P-62m", "cell": {"a": 6.798, "c": 4.09}, "sites": [["Y", "3f", 0.4095, 0, 0], ["Cu", "1a", 0, 0, 0], ["Cu", "3g", 0.7563, 0, 0.5], ["Si", "2d", "1/3", "2/3", 0.5]]}}, "notes_on_the_results": {"notes": ["Another structure of this formula, one from Alexandria in space group C2/m, lies 55 meV per atom below the crystal. That structure has a formation energy of −0.546 eV per atom and 18.4 Å³ per atom, and is listed with 9 atoms in its primitive cell. On its own mesh of k-points, that structure's gap is zero in r²SCAN.", "No lower state came from starting with parallel or opposed spins."]}, "run_times": {"relaxation_and_ground_state": ["The learned potential PET-MAD, first guess at the structure, which DFT may not use (9 atoms): 11 s on 4 vCPUs (Intel Xeon).", "r²SCAN single point, 11 runs: from 15 s (9 atoms, 243 k-points, light settings) to 66 s (18 atoms, 135 k-points, spin-polarised, light settings) on 4 vCPUs (Intel Xeon), summing to 5.6 min.", "r²SCAN single point, 3 runs (18 atoms, spin-polarised, light settings): from 14 s (180 k-points) to 45 s (162 k-points) on 16 vCPUs, summing to 75 s.", "r²SCAN relaxation (9 atoms, 324 k-points, 6 steps): 36 s on 4 vCPUs (Intel Xeon).", "r²SCAN single point with band energies (9 atoms, 360 k-points, bands at 134 k-points): 7 s on 16 vCPUs (AMD EPYC).", "Together these used 47 vCPU-minutes."]}}